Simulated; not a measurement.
{"pair": "O–Cd", "atomic_numbers": [8, 48], "series": ["Short-range repulsion between O and another atom", "Short-range repulsion between Cd and another atom"], "about": "The energy of two neutral atoms as they're pushed together, over that of the separate atoms in the same method. It sets how an ion scatters and slows in plasma etching, sputtering and implantation. Each value is that of the lowest electronic state found with the nuclei at rest. A real collision can be too fast to stay in that state, and can eject electrons, and in a solid the neighbours change the last few eV.", "method": "All-electron calculations in PySCF, spin-unrestricted, with scalar relativity (spin-free X2C), Gaussian nuclei, density fitting and no spin–orbit coupling. The basis is Dyall's uncontracted all-electron triple-zeta one, to which we added even-tempered diffuse functions, and d and f functions in its gaps. It has no counterpoise correction. Of the functionals, r²SCAN is the main one, and only ωB97M-V has a term for dispersion.", "search": "At each distance r²SCAN searched the spins and the numbers of filled σ, π, δ and φ orbitals, in the like double-zeta basis, with real orbitals and the symmetry C2v. It moved one electron at a time, tried the neighbouring distances' configurations and orbitals, and tried opposite spins on the two atoms. The other methods ranked up to twelve of its configurations within 2 eV of its lowest, in that basis. Its own lowest few and each of theirs were then run in the triple-zeta basis, where each method gives its lowest. They all start from r²SCAN's orbitals, so they can miss a state that it puts higher or lacks, as where Hartree–Fock would part the two spins further, or slide into another of the same symmetry. No solution's stability was tested, so one may be a saddle point, and too high. For each free atom, up to eight within 2 eV were run in every method. A d-block atom was also run from every high-spin filling of its s and d orbitals, and of their hybrids. Under about 100 eV, Hartree–Fock then made a like search of its own for the pair, and gives the lower of its two results. MP2 and CCSD(T) weren't run on that search's states.", "correlated_methods": "CCSD(T) is unrestricted MP2 in the triple-zeta basis, plus the difference between CCSD(T) and MP2 in the double-zeta one, without its highest empty orbitals. For the pair it's the lowest over the configurations that are lowest in r²SCAN, ωB97M-V or MP2. A run with an amplitude over 0.6 has broken down, and isn't counted, for the pair or for an atom. CCSD(T) also needs the same Hartree–Fock determinant in both bases. So under 100 eV it isn't given where a jump in the difference between their MP2 correlation energies suggests otherwise, as at about 0.2% of points. MP2 and CCSD(T) correlate the outer 26 of the 56 electrons, and are given only at distances where a gap still lies between those and the rest. In MP2 tests of four heavy pairs that freeze shallow shells, that raised the repulsion by up to 4% at 20 to 110 eV, and by up to 16% at a few eV.", "formulas": "ZBL, Kr–C and Molière aren't calculations of this pair. They're the general screened Coulomb formulas that simulators of sputtering and implantation use, with the last two on Firsov's screening length, as in SDTrimSP's manual (Mutzke et al., report IPP 2019-02).", "numerical_checks": "A sample of 89 pairs was searched again, about twice as widely. Atoms with open d shells are the hardest to search, and there is one such atom in 39 of those pairs, and two in 14. Of the sample's 1845 distances, the second search was over 0.05 eV lower at 5 (at worst by 0.08 eV, for Mg–La at 2.2 Å, or 4% of its energy of 2.11 eV), and the first at 4 (at worst by 0.12 eV, for Br–Zr at 2 Å, or 7.1% of its energy of -1.67 eV). At 24 test geometries of 12 pairs, a much finer grid, exact integrals on the same density, and dropping fewer nearly dependent functions each moved r²SCAN's repulsion by at most 0.004 eV, and at most 0.7%.", "lab_check": "This sort of pair hasn't been checked against measurements, which we have only for pairs of noble gases. Pairs of noble gases missed our check against 26 curves of 14 pairs, which were fitted to the scattering of fast beams between 1954 and 1974, and mostly come from one review (Leonas, Sov. Phys. Usp. 15, 266 (1973)). At the middles of those curves, from 0.4 to 78 eV, r²SCAN's closest approach is off by a mean 5.4% (the mark was 5%, the signed mean is +3.7% and the worst 13%), CCSD(T)'s by 5.4% and the ZBL formula's by 9.7%. In its changes between pairs, of a mean 0.61 Å, r²SCAN is off by 21% (the mark was a third), with the right sign in 219 of the 222 over 0.1 Å.", "free_atoms_in_r²SCAN": {"O": {"spin": 2, "highest_filled_level_eV": -7.9}, "Cd": {"spin": 0, "highest_filled_level_eV": -5.84}}, "energies_eV": [{"distance_Å": 0.2, "r²SCAN": 7259.6, "LDA": 7247.5, "PBE0": 7258.7, "ωB97M-V": 7261.0, "Hartree–Fock": 7270.7, "MP2": 7265.9, "CCSD(T)": 7266.5, "ZBL": 7195.4, "Kr–C": 7077.6, "Molière": 6858.4}, {"distance_Å": 0.25, "r²SCAN": 4495.0, "LDA": 4484.9, "PBE0": 4494.1, "ωB97M-V": 4495.9, "Hartree–Fock": 4503.5, "MP2": 4498.6, "CCSD(T)": 4499.4, "ZBL": 4474.2, "Kr–C": 4435.6, "Molière": 4380.7}, {"distance_Å": 0.3, "r²SCAN": 2934.4, "LDA": 2925.6, "PBE0": 2933.7, "ωB97M-V": 2935.2, "Hartree–Fock": 2941.0, "MP2": 2936.7, "CCSD(T)": 2937.4, "ZBL": 2942.1, "Kr–C": 2941.0, "Molière": 2987.0}, {"distance_Å": 0.35, "r²SCAN": 2016.6, "LDA": 2008.6, "PBE0": 2016.1, "ωB97M-V": 2017.4, "Hartree–Fock": 2022.3, "MP2": 2018.6, "CCSD(T)": 2019.0, "ZBL": 2016.3, "Kr–C": 2029.2, "Molière": 2132.3}, {"distance_Å": 0.4, "r²SCAN": 1445.8, "LDA": 1438.8, "PBE0": 1445.3, "ωB97M-V": 1446.6, "Hartree–Fock": 1450.3, "MP2": 1447.7, "CCSD(T)": 1447.9, "ZBL": 1427.2, "Kr–C": 1442.8, "Molière": 1573.1}, {"distance_Å": 0.45, "r²SCAN": 1059.7, "LDA": 1053.6, "PBE0": 1059.1, "ωB97M-V": 1060.2, "Hartree–Fock": 1062.9, "MP2": 1061.2, "CCSD(T)": 1061.2, "ZBL": 1036.9, "Kr–C": 1050.8, "Molière": 1188.8}, {"distance_Å": 0.5, "r²SCAN": 779.5, "LDA": 774.0, "PBE0": 778.7, "ωB97M-V": 779.7, "Hartree–Fock": 781.7, "MP2": 780.3, "CCSD(T)": 780.3, "ZBL": 769.7, "Kr–C": 780.5, "Molière": 914.8}, {"distance_Å": 0.6, "r²SCAN": 427.8, "LDA": 423.4, "PBE0": 427.2, "ωB97M-V": 427.9, "Hartree–Fock": 429.7, "MP2": 427.9, "CCSD(T)": 428.1, "ZBL": 446.3, "Kr–C": 451.8, "Molière": 562.7}, {"distance_Å": 0.7, "r²SCAN": 244.9, "LDA": 241.3, "PBE0": 244.7, "ωB97M-V": 245.1, "Hartree–Fock": 247.8, "MP2": 245.0, "CCSD(T)": 245.5, "ZBL": 272.6, "Kr–C": 275.0, "Molière": 358.3}, {"distance_Å": 0.8, "r²SCAN": 146.0, "LDA": 142.9, "PBE0": 145.9, "ωB97M-V": 146.2, "Hartree–Fock": 149.4, "MP2": 145.9, "CCSD(T)": 146.7, "ZBL": 173.0, "Kr–C": 173.9, "Molière": 233.6}, {"distance_Å": 0.9, "r²SCAN": 89.12, "LDA": 86.37, "PBE0": 89.14, "ωB97M-V": 89.38, "Hartree–Fock": 92.71, "MP2": 89.0, "CCSD(T)": 89.82, "ZBL": 113.1, "Kr–C": 113.3, "Molière": 154.9}, {"distance_Å": 1.0, "r²SCAN": 54.71, "LDA": 52.24, "PBE0": 54.79, "ωB97M-V": 55.0, "Hartree–Fock": 58.32, "MP2": 54.62, "CCSD(T)": 55.35, "ZBL": 75.71, "Kr–C": 75.59, "Molière": 104.0}, {"distance_Å": 1.1, "r²SCAN": 33.2, "LDA": 30.96, "PBE0": 33.37, "ωB97M-V": 33.54, "Hartree–Fock": 36.94, "MP2": 33.08, "CCSD(T)": 33.81, "ZBL": 51.72, "Kr–C": 51.33, "Molière": 70.57}, {"distance_Å": 1.2, "r²SCAN": 19.59, "LDA": 17.55, "PBE0": 19.85, "ωB97M-V": 20.0, "Hartree–Fock": 23.52, "MP2": 19.37, "CCSD(T)": 20.18, "ZBL": 35.95, "Kr–C": 35.35, "Molière": 48.29}, {"distance_Å": 1.3, "r²SCAN": 10.99, "LDA": 9.139, "PBE0": 11.32, "ωB97M-V": 11.44, "Hartree–Fock": 14.94, "MP2": 10.63, "CCSD(T)": 11.54, "ZBL": 25.38, "Kr–C": 24.63, "Molière": 33.27}, {"distance_Å": 1.4, "r²SCAN": 5.635, "LDA": 3.948, "PBE0": 5.999, "ωB97M-V": 6.074, "Hartree–Fock": 9.3, "MP2": 5.184, "CCSD(T)": 6.119, "ZBL": 18.17, "Kr–C": 17.31, "Molière": 23.06}, {"distance_Å": 1.5, "r²SCAN": 2.383, "LDA": 0.843, "PBE0": 2.756, "ωB97M-V": 2.795, "Hartree–Fock": 5.671, "MP2": 1.929, "CCSD(T)": 2.796, "ZBL": 13.18, "Kr–C": 12.25, "Molière": 16.07}, {"distance_Å": 1.6, "r²SCAN": 0.502, "LDA": -0.912, "PBE0": 0.875, "ωB97M-V": 0.885, "Hartree–Fock": 3.405, "MP2": 0.073, "CCSD(T)": 0.846, "ZBL": 9.678, "Kr–C": 8.728, "Molière": 11.25}, {"distance_Å": 1.8, "r²SCAN": -0.925, "LDA": -2.15, "PBE0": -0.561, "ωB97M-V": -0.584, "Hartree–Fock": 0.778, "MP2": -1.29, "CCSD(T)": -0.711, "ZBL": 5.39, "Kr–C": 4.492, "Molière": 5.57}, {"distance_Å": 2.0, "r²SCAN": -1.294, "LDA": -1.987, "PBE0": -1.02, "ωB97M-V": -1.033, "Hartree–Fock": 0.039, "MP2": -1.013, "CCSD(T)": -0.801, "ZBL": 3.119, "Kr–C": 2.346, "Molière": 2.794}], "closest_approach": {"about": "The turning point of a head-on collision with that energy in the centre-of-mass frame, by interpolating each method's energies.", "values": [{"energy_eV": 1, "distance_Å": {"r²SCAN": 1.566, "LDA": 1.493, "PBE0": 1.59, "ωB97M-V": 1.591, "Hartree–Fock": 1.772, "MP2": 1.542, "CCSD(T)": 1.589, "ZBL": 2.456, "Kr–C": 2.268, "Molière": 2.303}, "formulas'_errors_in_%_of_r²SCAN's_distance": {"ZBL": 56.9, "Kr–C": 44.9, "Molière": 47.1}, "of_the_methods_but_Hartree–Fock": {"spread_in_%_of_r²SCAN's_distance": 6.3, "against_ZBL": "all stop the atoms closer together"}}, {"energy_eV": 3, "distance_Å": {"r²SCAN": 1.476, "LDA": 1.425, "PBE0": 1.49, "ωB97M-V": 1.492, "Hartree–Fock": 1.621, "MP2": 1.461, "CCSD(T)": 1.492, "ZBL": 2.015, "Kr–C": 1.924, "Molière": 1.979}, "formulas'_errors_in_%_of_r²SCAN's_distance": {"ZBL": 36.5, "Kr–C": 30.3, "Molière": 34.1}, "of_the_methods_but_Hartree–Fock": {"spread_in_%_of_r²SCAN's_distance": 4.5, "against_ZBL": "all stop the atoms closer together"}}, {"energy_eV": 10, "distance_Å": {"r²SCAN": 1.315, "LDA": 1.287, "PBE0": 1.321, "ωB97M-V": 1.322, "Hartree–Fock": 1.385, "MP2": 1.309, "CCSD(T)": 1.324, "ZBL": 1.589, "Kr–C": 1.56, "Molière": 1.633}, "formulas'_errors_in_%_of_r²SCAN's_distance": {"ZBL": 20.8, "Kr–C": 18.6, "Molière": 24.2}, "of_the_methods_but_Hartree–Fock": {"spread_in_%_of_r²SCAN's_distance": 2.8, "against_ZBL": "all stop the atoms closer together"}}, {"energy_eV": 30, "distance_Å": {"r²SCAN": 1.12, "LDA": 1.106, "PBE0": 1.121, "ωB97M-V": 1.122, "Hartree–Fock": 1.146, "MP2": 1.119, "CCSD(T)": 1.124, "ZBL": 1.251, "Kr–C": 1.245, "Molière": 1.328}, "formulas'_errors_in_%_of_r²SCAN's_distance": {"ZBL": 11.8, "Kr–C": 11.2, "Molière": 18.6}, "of_the_methods_but_Hartree–Fock": {"spread_in_%_of_r²SCAN's_distance": 1.6, "against_ZBL": "all stop the atoms closer together"}}, {"energy_eV": 100, "distance_Å": {"r²SCAN": 0.876, "LDA": 0.871, "PBE0": 0.876, "ωB97M-V": 0.877, "Hartree–Fock": 0.884, "MP2": 0.876, "CCSD(T)": 0.878, "ZBL": 0.93, "Kr–C": 0.93, "Molière": 1.01}, "formulas'_errors_in_%_of_r²SCAN's_distance": {"ZBL": 6.1, "Kr–C": 6.2, "Molière": 15.2}, "of_the_methods_but_Hartree–Fock": {"spread_in_%_of_r²SCAN's_distance": 0.8, "against_ZBL": "all stop the atoms closer together"}}, {"energy_eV": 300, "distance_Å": {"r²SCAN": 0.663, "LDA": 0.66, "PBE0": 0.663, "ωB97M-V": 0.663, "Hartree–Fock": 0.664, "MP2": 0.663, "CCSD(T)": 0.663, "ZBL": 0.68, "Kr–C": 0.682, "Molière": 0.741}, "formulas'_errors_in_%_of_r²SCAN's_distance": {"ZBL": 2.6, "Kr–C": 2.9, "Molière": 11.8}, "of_the_methods_but_Hartree–Fock": {"spread_in_%_of_r²SCAN's_distance": 0.4, "against_ZBL": "all stop the atoms closer together"}}, {"energy_eV": 1000, "distance_Å": {"r²SCAN": 0.4594, "LDA": 0.4585, "PBE0": 0.4593, "ωB97M-V": 0.4595, "Hartree–Fock": 0.4599, "MP2": 0.4596, "CCSD(T)": 0.4596, "ZBL": 0.4559, "Kr–C": 0.4581, "Molière": 0.4827}, "formulas'_errors_in_%_of_r²SCAN's_distance": {"ZBL": -0.8, "Kr–C": -0.3, "Molière": 5.1}, "of_the_methods_but_Hartree–Fock": {"spread_in_%_of_r²SCAN's_distance": 0.3, "against_ZBL": "all stop the atoms farther apart"}}, {"energy_eV": 3000, "distance_Å": {"r²SCAN": 0.2972, "LDA": 0.2969, "PBE0": 0.2972, "ωB97M-V": 0.2973, "Hartree–Fock": 0.2975, "MP2": 0.2973, "CCSD(T)": 0.2974, "ZBL": 0.2975, "Kr–C": 0.2975, "Molière": 0.2994}, "formulas'_errors_in_%_of_r²SCAN's_distance": {"ZBL": 0.1, "Kr–C": 0.1, "Molière": 0.7}, "of_the_methods_but_Hartree–Fock": {"spread_in_%_of_r²SCAN's_distance": 0.2, "against_ZBL": "all stop the atoms closer together"}}]}, "momentum_transfer_cross_section": {"about": "The classical scattering integral of 1 − cos θ over the impact area, at that energy in the centre-of-mass frame, by our own quadrature. A calculated curve counts only where it's positive, so the pair's attraction is left out. The nuclear stopping is the energy that the moving atom loses to one at rest, integrated over the impact area, and so is that area times half its loss in a head-on collision. It's for the elements' mean masses, and leaves out electronic stopping.", "values": [{"energy_eV": 100, "area_Å²": {"r²SCAN": 2.86, "LDA": 2.82, "PBE0": 2.86, "ωB97M-V": 2.86, "Hartree–Fock": 2.91, "MP2": 2.86, "CCSD(T)": 2.87, "ZBL": 3.28, "Kr–C": 3.28, "Molière": 3.82}, "formulas'_errors_in_%_of_r²SCAN's_area": {"ZBL": 14.7, "Kr–C": 14.7, "Molière": 33.8}, "nuclear_stopping": {"O on Cd": {"energy_in_the_laboratory_eV": 114, "eV_Å²": {"r²SCAN": 71.2, "ZBL": 81.7}}, "Cd on O": {"energy_in_the_laboratory_eV": 803, "eV_Å²": {"r²SCAN": 500.0, "ZBL": 574.0}}}}, {"energy_eV": 300, "area_Å²": {"r²SCAN": 1.69, "LDA": 1.68, "PBE0": 1.69, "ωB97M-V": 1.69, "Hartree–Fock": 1.7, "MP2": 1.69, "CCSD(T)": 1.69, "ZBL": 1.82, "Kr–C": 1.83, "Molière": 2.17}, "formulas'_errors_in_%_of_r²SCAN's_area": {"ZBL": 7.4, "Kr–C": 7.9, "Molière": 28.1}, "nuclear_stopping": {"O on Cd": {"energy_in_the_laboratory_eV": 343, "eV_Å²": {"r²SCAN": 127.0, "ZBL": 136.0}}, "Cd on O": {"energy_in_the_laboratory_eV": 2408, "eV_Å²": {"r²SCAN": 889.0, "ZBL": 954.0}}}}, {"energy_eV": 1000, "area_Å²": {"r²SCAN": 0.856, "LDA": 0.853, "PBE0": 0.856, "ωB97M-V": 0.856, "Hartree–Fock": 0.857, "MP2": 0.857, "CCSD(T)": 0.857, "ZBL": 0.859, "Kr–C": 0.867, "Molière": 0.997}, "formulas'_errors_in_%_of_r²SCAN's_area": {"ZBL": 0.3, "Kr–C": 1.2, "Molière": 16.4}, "nuclear_stopping": {"O on Cd": {"energy_in_the_laboratory_eV": 1142, "eV_Å²": {"r²SCAN": 213.0, "ZBL": 214.0}}, "Cd on O": {"energy_in_the_laboratory_eV": 8026, "eV_Å²": {"r²SCAN": 1500.0, "ZBL": 1500.0}}}}, {"energy_eV": 3000, "area_Å²": {"r²SCAN": 0.391, "LDA": 0.39, "PBE0": 0.391, "ωB97M-V": 0.391, "Hartree–Fock": 0.392, "MP2": 0.392, "CCSD(T)": 0.392, "ZBL": 0.388, "Kr–C": 0.391, "Molière": 0.415}, "formulas'_errors_in_%_of_r²SCAN's_area": {"ZBL": -0.8, "Kr–C": -0.2, "Molière": 6.1}, "nuclear_stopping": {"O on Cd": {"energy_in_the_laboratory_eV": 3427, "eV_Å²": {"r²SCAN": 293.0, "ZBL": 290.0}}, "Cd on O": {"energy_in_the_laboratory_eV": 24079, "eV_Å²": {"r²SCAN": 2060.0, "ZBL": 2040.0}}}}]}, "electronic_states": {"about": "In r²SCAN. The screening is the energy as a share of the bare nuclei's repulsion. The spin is the excess of electrons with one spin over those with the other, or 2S. Where S² is well over S(S + 1), the determinant mixes several spin states, and its spin needn't be the true ground state's. Other methods' spins are given where their lowest configuration's differs. A dipole is positive if the second atom's end is. The next configuration's energy is over the lowest's, and is given only where one that was run lies within 1 eV. It has to differ in its numbers of σ, π, δ or φ electrons, or of doubly filled orbitals.", "values": [{"distance_Å": 0.2, "screening": 0.263, "electrons": "24 σ, 24 π, 8 δ", "spin": 0, "S²": 0.0, "highest_filled_level_eV": -6.7, "dipole_D": 0.33, "starts_tried": 9}, {"distance_Å": 0.25, "screening": 0.203, "electrons": "24 σ, 24 π, 8 δ", "spin": 0, "S²": 0.0, "highest_filled_level_eV": -5.96, "dipole_D": -0.25, "starts_tried": 7}, {"distance_Å": 0.3, "screening": 0.159, "electrons": "24 σ, 24 π, 8 δ", "spin": 0, "S²": 0.0, "highest_filled_level_eV": -5.69, "dipole_D": -0.49, "starts_tried": 7}, {"distance_Å": 0.35, "screening": 0.128, "electrons": "24 σ, 24 π, 8 δ", "spin": 0, "S²": 0.0, "highest_filled_level_eV": -5.91, "dipole_D": -0.69, "starts_tried": 7}, {"distance_Å": 0.4, "screening": 0.105, "electrons": "24 σ, 24 π, 8 δ", "spin": 0, "S²": 0.0, "highest_filled_level_eV": -6.59, "dipole_D": -1.2, "starts_tried": 5}, {"distance_Å": 0.45, "screening": 0.0862, "electrons": "24 σ, 24 π, 8 δ", "spin": 0, "S²": 0.0, "highest_filled_level_eV": -6.81, "dipole_D": -0.96, "starts_tried": 5}, {"distance_Å": 0.5, "screening": 0.0705, "electrons": "24 σ, 24 π, 8 δ", "spin": 0, "S²": 0.0, "highest_filled_level_eV": -6.6, "dipole_D": -0.73, "starts_tried": 5}, {"distance_Å": 0.6, "screening": 0.0464, "electrons": "24 σ, 24 π, 8 δ", "spin": 0, "S²": 0.0, "highest_filled_level_eV": -6.5, "dipole_D": -1.37, "starts_tried": 5}, {"distance_Å": 0.7, "screening": 0.031, "electrons": "24 σ, 24 π, 8 δ", "spin": 0, "S²": 0.0, "highest_filled_level_eV": -6.36, "dipole_D": -1.88, "starts_tried": 5}, {"distance_Å": 0.8, "screening": 0.0211, "electrons": "24 σ, 24 π, 8 δ", "spin": 0, "S²": 0.0, "highest_filled_level_eV": -6.3, "dipole_D": -1.97, "starts_tried": 5}, {"distance_Å": 0.9, "screening": 0.0145, "electrons": "24 σ, 24 π, 8 δ", "spin": 0, "S²": 0.0, "highest_filled_level_eV": -6.41, "dipole_D": -1.61, "starts_tried": 5}, {"distance_Å": 1.0, "screening": 0.00989, "electrons": "24 σ, 24 π, 8 δ", "spin": 0, "S²": 0.0, "highest_filled_level_eV": -6.53, "dipole_D": -0.86, "starts_tried": 5}, {"distance_Å": 1.1, "screening": 0.0066, "electrons": "24 σ, 24 π, 8 δ", "spin": 0, "S²": 0.0, "highest_filled_level_eV": -6.6, "dipole_D": 0.14, "starts_tried": 5}, {"distance_Å": 1.2, "screening": 0.00425, "electrons": "24 σ, 24 π, 8 δ", "spin": 0, "S²": 0.0, "highest_filled_level_eV": -6.75, "dipole_D": 1.25, "starts_tried": 5}, {"distance_Å": 1.3, "screening": 0.00258, "electrons": "24 σ, 24 π, 8 δ", "spin": 0, "S²": 0.0, "highest_filled_level_eV": -6.88, "dipole_D": 2.34, "starts_tried": 5}, {"distance_Å": 1.4, "screening": 0.00143, "electrons": "24 σ, 24 π, 8 δ", "spin": 0, "S²": 0.0, "highest_filled_level_eV": -6.69, "dipole_D": 3.32, "starts_tried": 8}, {"distance_Å": 1.5, "screening": 0.000647, "electrons": "24 σ, 24 π, 8 δ", "spin": 0, "S²": 0.0, "highest_filled_level_eV": -6.44, "dipole_D": 4.14, "starts_tried": 8}, {"distance_Å": 1.6, "screening": 0.000145, "electrons": "24 σ, 24 π, 8 δ", "spin": 0, "S²": 0.0, "highest_filled_level_eV": -6.19, "dipole_D": 4.79, "starts_tried": 8}, {"distance_Å": 1.8, "screening": -0.000301, "electrons": "24 σ, 24 π, 8 δ", "spin": 0, "S²": 0.0, "highest_filled_level_eV": -5.79, "dipole_D": 5.67, "spin_in_other_methods": {"Hartree–Fock": 2}, "next_configuration_eV": 0.27, "starts_tried": 9}, {"distance_Å": 2.0, "screening": -0.000468, "electrons": "25 σ, 23 π, 8 δ", "spin": 2, "S²": 2.01, "highest_filled_level_eV": -5.72, "dipole_D": 2.4, "spin_in_other_methods": {"LDA": 0, "MP2": 0, "CCSD(T)": 0}, "next_configuration_eV": 0.41, "starts_tried": 11}]}, "convergence_with_the_basis": [{"distance_Å": 0.3, "r²SCAN_eV": {"double_zeta": 2949.9, "triple_zeta": 2934.4, "quadruple_zeta": 2932.9}, "triple_over_quadruple_in_%": 0.1}, {"distance_Å": 0.7, "r²SCAN_eV": {"double_zeta": 250.2, "triple_zeta": 244.9, "quadruple_zeta": 244.1}, "triple_over_quadruple_in_%": 0.3}, {"distance_Å": 1.1, "r²SCAN_eV": {"double_zeta": 33.91, "triple_zeta": 33.2, "quadruple_zeta": 33.11}, "triple_over_quadruple_in_%": 0.3}, {"distance_Å": 1.5, "r²SCAN_eV": {"double_zeta": 2.502, "triple_zeta": 2.383, "quadruple_zeta": 2.379}, "triple_over_quadruple_in_%": 0.2}], "against_VASP": {"about": "How close VASP's PAW files can come. These are other runs than those above: r²SCAN without spin and with Fermi smearing of 0.3 eV, for the pair and its atoms, so that both codes treat spin and occupations alike. The values are free energies. VASP had its PBE-made files, a cubic box of 11 Å and the stated cutoff. Its error is against PySCF with all electrons, and includes those of its frozen cores, its overlapping spheres, its cutoff and its box, and that of PySCF's basis. The box's reached 3.5% in tests with Cs, at 3 eV. VASP's error is given as a percentage only where the all-electron repulsion is over 3 eV. A null is a run that didn't converge or finish, as VASP's may not where its spheres overlap far.", "values": [{"distance_Å": 0.8, "all_electrons_eV": 144.2, "VASP_eV": {"O and Cd at 400 eV": 167.6, "O_h_GW and Cd_sv_GW at 900 eV": 159.9}, "error_in_%": {"O and Cd at 400 eV": 16.2, "O_h_GW and Cd_sv_GW at 900 eV": 10.8}}, {"distance_Å": 0.9, "all_electrons_eV": 87.38, "VASP_eV": {"O and Cd at 400 eV": 104.3, "O_h_GW and Cd_sv_GW at 900 eV": 93.48}, "error_in_%": {"O and Cd at 400 eV": 19.3, "O_h_GW and Cd_sv_GW at 900 eV": 7.0}}, {"distance_Å": 1.0, "all_electrons_eV": 52.96, "VASP_eV": {"O and Cd at 400 eV": 63.8, "O_h_GW and Cd_sv_GW at 900 eV": 55.28}, "error_in_%": {"O and Cd at 400 eV": 20.5, "O_h_GW and Cd_sv_GW at 900 eV": 4.4}}, {"distance_Å": 1.1, "all_electrons_eV": 31.45, "VASP_eV": {"O and Cd at 400 eV": 37.94, "O_h_GW and Cd_sv_GW at 900 eV": 32.29}, "error_in_%": {"O and Cd at 400 eV": 20.6, "O_h_GW and Cd_sv_GW at 900 eV": 2.7}}, {"distance_Å": 1.2, "all_electrons_eV": 17.84, "VASP_eV": {"O and Cd at 400 eV": 21.57, "O_h_GW and Cd_sv_GW at 900 eV": 18.13}, "error_in_%": {"O and Cd at 400 eV": 20.9, "O_h_GW and Cd_sv_GW at 900 eV": 1.6}}, {"distance_Å": 1.3, "all_electrons_eV": 9.245, "VASP_eV": {"O and Cd at 400 eV": 11.35, "O_h_GW and Cd_sv_GW at 900 eV": 9.353}, "error_in_%": {"O and Cd at 400 eV": 22.8, "O_h_GW and Cd_sv_GW at 900 eV": 1.2}}, {"distance_Å": 1.4, "all_electrons_eV": 3.882, "VASP_eV": {"O and Cd at 400 eV": 5.083, "O_h_GW and Cd_sv_GW at 900 eV": 3.93}, "error_in_%": {"O and Cd at 400 eV": 30.9, "O_h_GW and Cd_sv_GW at 900 eV": 1.2}}, {"distance_Å": 1.5, "all_electrons_eV": 0.617, "VASP_eV": {"O and Cd at 400 eV": 1.317, "O_h_GW and Cd_sv_GW at 900 eV": 0.639}}, {"distance_Å": 1.6, "all_electrons_eV": -1.295, "VASP_eV": {"O and Cd at 400 eV": -0.876, "O_h_GW and Cd_sv_GW at 900 eV": -1.282}}, {"distance_Å": 1.8, "all_electrons_eV": -2.849, "VASP_eV": {"O and Cd at 400 eV": -2.683, "O_h_GW and Cd_sv_GW at 900 eV": -2.839}}, {"distance_Å": 2.0, "all_electrons_eV": -2.999, "VASP_eV": {"O and Cd at 400 eV": -2.926, "O_h_GW and Cd_sv_GW at 900 eV": -2.989}}]}, "run_times": ["a free atom's levels in PySCF, in r²SCAN and then Hartree–Fock, to choose its frozen core, 2 runs (1 atoms): 2 to 3 s each on 16 vCPUs (AMD EPYC).", "all-electron runs of a free atom in PySCF: a search of its configurations in r²SCAN, and then LDA, PBE0, ωB97M-V, Hartree–Fock, MP2 and CCSD(T), 2 runs (1 atoms): 7 to 22 s each on 16 vCPUs (AMD EPYC).", "all-electron runs of the pair at each distance in PySCF: a search of its configurations in r²SCAN, and then LDA, PBE0, ωB97M-V, Hartree–Fock, MP2 and CCSD(T) (2 atoms): 1,052 s on 32 vCPUs (AMD EPYC).", "a search of the pair's configurations, in all-electron Hartree–Fock in PySCF (2 atoms): 321 s on 16 vCPUs (AMD EPYC).", "all-electron r²SCAN single points without spin in PySCF, of the pair and its atoms (2 atoms): 69 s on 16 vCPUs (AMD EPYC)."]}